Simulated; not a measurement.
{"formula": "RbTaV2O8", "space_group": "Pnma", "property": "electric field gradients and quadrupole couplings", "method": {"name": "r²SCAN", "program": "dft", "known_error": "In our tests on 74 crystals, 83 quadrupole couplings of various elements lay typically 10% from the measured ones, and within 25% four times in five, though small ones can be far off."}, "notes": ["The gradients are for atoms at rest. Vzz is the tensor's principal value of largest size. A coupling is the size of eQVzz/h, for the isotope's tabulated quadrupole moment Q (Stone, IAEA, INDC(NDS)-0833, 2021). A site's number counts its element's sites in the structure's order.", "Spin–orbit coupling is left out, which can move the gradients at and beside Ta. In our tests it moved some heavy elements' by next to nothing, and Bi's in Bi₂Se₃ by over half.", "The remaining notes are on the crystal's structure and ground state.", "In a chromate or an alkali metal's vanadate, the gap in r²SCAN can be too wide, as four were by 15 to 23% in our tests."], "caution": "Some of these results are doubtful; see the notes after them.", "values": {"sites": {"Rb": {"Vzz_1e21_V_per_m2": 1.43, "asymmetry": 0.86, "isotope": "87Rb", "quadrupole_coupling_size_MHz": 4.63, "highest_NQR_line_MHz": 2.58}, "Ta": {"Vzz_1e21_V_per_m2": -4.61, "asymmetry": 0.29, "isotope": "181Ta", "quadrupole_coupling_size_MHz": 354, "highest_NQR_line_MHz": 75.1}, "V1": {"Vzz_1e21_V_per_m2": -2.58, "asymmetry": 0.26, "Vzz_axis": "towards a neighbouring O", "isotope": "51V", "quadrupole_coupling_size_MHz": 3.24, "highest_NQR_line_MHz": 0.69}, "V2": {"Vzz_1e21_V_per_m2": -2.29, "asymmetry": 0.5, "Vzz_axis": "along c (towards a neighbouring O)", "isotope": "51V", "quadrupole_coupling_size_MHz": 2.88, "highest_NQR_line_MHz": 0.602}, "O1": {"Vzz_1e21_V_per_m2": 3.32, "asymmetry": 0.79, "isotope": "17O", "quadrupole_coupling_size_MHz": 2.05, "highest_NQR_line_MHz": 0.562}, "O2": {"Vzz_1e21_V_per_m2": 2.94, "asymmetry": 0.97, "isotope": "17O", "quadrupole_coupling_size_MHz": 1.82, "highest_NQR_line_MHz": 0.484}, "O3": {"Vzz_1e21_V_per_m2": 0.48, "asymmetry": 0.39, "isotope": "17O", "quadrupole_coupling_size_MHz": 0.3, "highest_NQR_line_MHz": 0.087}, "O4": {"Vzz_1e21_V_per_m2": -0.45, "asymmetry": 0.56, "isotope": "17O", "quadrupole_coupling_size_MHz": 0.278, "highest_NQR_line_MHz": 0.079}, "O5": {"Vzz_1e21_V_per_m2": 3.37, "asymmetry": 0.42, "isotope": "17O", "quadrupole_coupling_size_MHz": 2.09, "highest_NQR_line_MHz": 0.606}, "O6": {"Vzz_1e21_V_per_m2": 2.88, "asymmetry": 0.71, "isotope": "17O", "quadrupole_coupling_size_MHz": 1.78, "highest_NQR_line_MHz": 0.494}}}, "structure": {"cell": {"a": 14.904, "b": 5.595, "c": 9.088}, "sites": [["Rb", "4c", 0.1108, 0.25, 0.0562], ["Ta", "4c", 0.16, 0.25, 0.5033], ["V", "4c", 0.3362, 0.25, 0.2476], ["V", "4c", 0.4388, 0.25, 0.816], ["O", "4c", 0.0386, 0.25, 0.5866], ["O", "4c", 0.282, 0.25, 0.4193], ["O", "4c", 0.4427, 0.25, 0.2739], ["O", "4c", 0.4573, 0.25, 0.6405], ["O", "8d", 0.1241, 0.0035, 0.3601], ["O", "8d", 0.1957, 0.0014, 0.6469]], "relaxed_in": "r²SCAN", "starting_structure": "a calculated one from the Materials Project"}, "ground_state": {"method": "r²SCAN", "program": "dft", "energy_above_hull_meV_per_atom": 0, "magnetic_order": "none"}, "notes_on_the_results": {"notes": ["By Löwdin's projections, V1's d orbitals hold 3.27 electrons, and dxy + dx²−y² − (dxz + dyz)/2 − dz² is −0.23, with z along the axis of Vzz; V2's d orbitals hold 3.24 electrons, and dxy + dx²−y² − (dxz + dyz)/2 − dz² is −0.21, with z along the axis of Vzz. These counts move charge from anions to cations, so they compare only between sites with like neighbours, and to about 0.03 electron. A positive imbalance makes Vzz more positive, but uneven p orbitals, which aren't counted, often outweigh it.", "Where the asymmetry is near 1, Vzz's sign and axis say little."]}, "run_times": {"this_property": ["r²SCAN single point with electric field gradients (48 atoms, 60 k-points): 27 s on 16 vCPUs (AMD EPYC).", "r²SCAN single point (48 atoms, 60 k-points): 42 s on 16 vCPUs (AMD EPYC).", "Together these used 18 vCPU-minutes."]}}